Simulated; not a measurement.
{"formula": "Ca3Au4In7", "space_group": "C2/m", "property": "relaxed structure and formation energy", "method": {"name": "r²SCAN", "program": "our DFT code", "known_error": "On alloys and other crystals with few anions or none in our tests, it missed measured formation enthalpies by 0.05 eV per atom and volumes by 1.5% on average. Its competing phases and elements may have used any of our builds. Put on one zero, their energies agreed within 0.13 meV per atom in nine of ten, but about one magnetic run in fifty ended in another state."}, "notes": ["A learned potential took the relaxation's first steps, and DFT finished it. No distortion of lower symmetry was looked for, except any that an order of spins or orbitals brings, so the crystal may be unstable against one.", "The values with spin–orbit coupling rest on a further run, with no atom moved. All the others leave it out. In our tests on six compounds, our DFT code and VASP differed by 0.01 eV per atom on average in the coupling's effect on the formation energy.", "The hull is built from a list of measured and predicted phases of these elements, in the same method. Most of those were relaxed by a learned potential and then loosely by DFT, which in a few left the potential's cell as it was.", "In our tests the cohesive energies of 22 transition metals missed by 0.4 eV per atom on average, and a compound carries its elements' errors in proportion.", "The states at the Fermi level are averaged over about 0.1 eV.", "A label such as Ca1 counts that element's sites, in the structure's order.", "The formation energy is relative to fcc Ca, fcc Au and tetragonal In.", "Our list of phases has no other structure of this formula, so none was compared."], "structure": {"cell": {"a": 17.053, "b": 4.531, "c": 10.537, "beta": 125.56}, "sites": [["Ca", "2a", 0, 0, 0], ["Ca", "4i", 0.3054, 0, 0.2986], ["Au", "4i", 0.1221, 0, 0.8379], ["Au", "4i", 0.3401, 0, 0.7337], ["In", "2c", 0, 0, 0.5], ["In", "4i", 0.1603, 0, 0.4269], ["In", "4i", 0.322, 0, 0.974], ["In", "4i", 0.4934, 0, 0.7035]], "relaxed_in": "r²SCAN", "before_relaxation": {"source": "a calculated one from the Alexandria database", "space_group": "C2/m", "cell": {"a": 17.257, "b": 4.533, "c": 10.709, "beta": 125.51}, "sites": [["Ca", "2a", 0, 0, 0], ["Ca", "4i", 0.3071, 0, 0.2994], ["Au", "4i", 0.1208, 0, 0.8343], ["Au", "4i", 0.3419, 0, 0.7404], ["In", "2c", 0, 0, 0.5], ["In", "4i", 0.1624, 0, 0.4306], ["In", "4i", 0.3211, 0, 0.9754], ["In", "4i", 0.4918, 0, 0.7026]]}}, "values": {"formation_energy_eV_per_atom": -0.578, "energy_above_hull_meV_per_atom": 21, "cohesive_energy_eV_per_atom": 3.2, "band_gap_eV": 0.0, "states_at_fermi_level_per_eV_per_atom": 0.36, "unenhanced_sommerfeld_coefficient_mJ_per_K2_per_mol_of_atoms": 0.85, "density_g_per_cm3": 8.58, "volume_Å3_per_atom": 23.65, "magnetic_order": "none", "formation_energy_with_spin_orbit_eV_per_atom": -0.592, "band_gap_with_spin_orbit_eV": 0.0, "states_at_fermi_level_with_spin_orbit_per_eV_per_atom": 0.36, "dimensions_of_bonding": 3, "is_polar": false, "nearest_neighbours_Å": {"Au–In": 2.72, "Ca–Au": 3.23}, "neighbours": {"Ca1": "6 Au (2 at 3.37 and 4 at 3.40 Å) and 10 In (2 at 3.66, 4 at 3.67 and 4 at 3.81 Å)", "Ca2": "4 Au (2 at 3.23 and 2 at 3.29 Å) and 10 In at 3.29 to 3.59 Å", "Au1": "6 In at 2.79 to 2.90 Å and 3 Ca (2 at 3.29 and 1 at 3.37 Å)", "Au2": "5 In at 2.72 to 2.88 Å and 4 Ca (2 at 3.23 and 2 at 3.40 Å)", "In1": "2 Au at 2.90 Å, 6 In (4 at 3.17 and 2 at 3.24 Å) and 4 Ca at 3.53 Å [cuboctahedron]", "In2 and In4": "3 Au at 2.81 to 2.89 Å, 5 In at 3.00 to 3.37 Å and 4 Ca at 3.44 to 3.81 Å", "In3": "4 Au (1 at 2.72, 2 at 2.79 and 1 at 2.83 Å), 1 In at 3.00 Å and 5 Ca (2 at 3.29, 1 at 3.59 and 2 at 3.67 Å) [2 more In at 3.61 Å]"}, "lowest_mixture_of_other_formulas": [{"formula": "CaAuIn2", "space_group": "Cmcm", "share_of_atoms": 0.571, "formation_energy_eV_per_atom": -0.638, "structure_is_from": "the Materials Project"}, {"formula": "Ca2Au3In4", "space_group": "Pnma", "share_of_atoms": 0.321, "formation_energy_eV_per_atom": -0.626, "structure_is_from": "the Materials Project"}, {"formula": "AuIn2", "space_group": "Fm-3m", "share_of_atoms": 0.107, "formation_energy_eV_per_atom": -0.312, "structure_is_from": "the Materials Project"}], "energy_above_that_mixture_meV_per_atom": 21}, "notes_on_the_results": {"notes": ["The relaxed crystal is itself among the listed phases, one from Alexandria.", "No moments survive from a start with parallel spins."]}, "run_times": {"relaxation_and_ground_state": ["The learned potential PET-MAD, first guess at the structure, which DFT may not use (14 atoms): 12 s on 4 vCPUs (AMD EPYC).", "Our DFT code, r²SCAN single point, 2 runs (14 atoms): 21 s (96 k-points, light settings) and 25 s (36 k-points, spin-polarised) on 4 vCPUs (AMD EPYC).", "Our DFT code, r²SCAN single point, 2 runs (14 atoms): 12 s (96 k-points, spin-polarised, light settings) and 19 s (288 k-points) on 16 vCPUs (AMD EPYC).", "Our DFT code, r²SCAN relaxation (14 atoms, 135 k-points, 5 steps): 15 s on 16 vCPUs (AMD EPYC).", "Our DFT code, r²SCAN single point with band energies (14 atoms, 135 k-points, bands at 218 k-points): 33 s on 16 vCPUs (AMD EPYC).", "Our DFT code, r²SCAN single point with density of states (14 atoms, 81 k-points, 648-point k-mesh for the density of states): 17 s on 16 vCPUs (AMD EPYC).", "Our DFT code, r²SCAN+SOC single point with density of states (14 atoms, 81 k-points, 648-point k-mesh for the density of states): 82 s on 16 vCPUs (AMD EPYC).", "Together these used 51 vCPU-minutes."]}}